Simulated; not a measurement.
{"fragment": "SiBrCl2", "formula": "SiBrCl2", "face": "Mo₃Si(110)", "about": "Part of a network of reactions for the thermal atomic layer deposition of Mo3Si on itself. The slab was cut from the crystal at rev-vdW-DF2's lattice (a = 4.891 Å), and is 6.7 Å thick, with its lowest 44% of atoms held and Si outermost. In rev-vdW-DF2 it had the lowest surface energy of 15 endings of 5 low-index faces that aren't polar, each in its smallest cell, at chemical potentials midway between those of the film's equilibria with its two neighbouring solids. In rev-vdW-DF2's tests of this slab with Cl, CO and an adatom, a finer k-mesh than the energies' moved an energy of adsorption by up to 0.008 eV (0.5%), a wider cell (where the site was the same) by 0.005 eV (0.3%), and more held layers by 0.05 eV (3.1%), where the percentages are of those energies' mean size.", "method": "Plane-wave PAW DFT. rev-vdW-DF2 made the structures and vibrations, from starts that learned potentials proposed, and r²SCAN+rVV10, optB88-vdW and RPBE are single points on those structures. optB88-vdW is close kin to rev-vdW-DF2, so their agreement shows little, and RPBE has no dispersion, so it binds large fragments too weakly. A star marks what is adsorbed. Each fragment is alone in its cell on a clean face, where a film that grows is crowded and rough. Energies are electronic, with no zero-point energy unless they say so. The slab is Mo48Si24, with its lowest 32 atoms held, in a cell of 1.35 nm² by 22.5 Å, with a dipole correction. Its k-mesh is 2×2 shifted for structures and 3×3 shifted for energies, which are extrapolated from a Gaussian smearing of 0.2 eV. Each energy had a search for lower electronic states. rev-vdW-DF2's also tested for a magnet, and the other methods have spin only where it found one. Free molecules and solids were relaxed in rev-vdW-DF2 too, in cells and meshes of their own, and each method has one cutoff for them and the slab. Atoms count as bonded within 1.22 times the sum of their covalent radii plus 0.1 Å, and hollows of different stacking aren't told apart. Wavenumbers are with the slab held still, so by the reduced mass the stretch of a bond to one of its atoms is too low, by up to about half where that atom is much the lighter.", "search": "The learned potential PET-MAD relaxed 112 starts, which were made by docking it at random sites. It then tried 64 changes to the lowest. Another learned potential relaxed 144 more starts. DFT relaxed 5 of the proposed structures.", "known_errors": ["Against 9 binding energies of H, O and small molecules on Ru, Rh and Ir, derived from measurements, the mean absolute error was 0.33 eV (29% of the mean size) in rev-vdW-DF2, 0.49 (43%) in r²SCAN+rVV10, 0.33 (29%) in optB88-vdW and 0.29 (25%) in RPBE. In rev-vdW-DF2, all of them were too strong. RPBE's error is mostly that of NH₃ and two alkanes, which it binds too weakly or not at all. In rev-vdW-DF2, 7 differences between them of over 0.2 eV (0.61 on average) were 25% off, and 100% had the right sign. So rev-vdW-DF2 missed our pass mark (0.2 eV and 25%, with differences under 50% off and 85% right in sign). Trends between faces are barely tested. No measured case had a halogen, a precursor or a large ligand, or was on Mo or a compound.", "A random 75 early fragments were searched again, about three times as hard and from another seed. In rev-vdW-DF2 that found a state over 0.1 eV lower (3% of a mean formation energy) in 6 of them, by at most 0.8 eV. The larger ones among them had had about 50 to 65 starts on PET-MAD, where later ones have 112."], "first_starts_that_became_something_else_on_PET-MAD": {"SiCl2* + Br*": 9, "SiBrCl* + Cl*": 7}, "formation_energy_eV": {"reaction": "2 HCl(g) + SiH4(g) + HBr(g) → SiBrCl2* + 3.5 H2(g)", "rev-vdW-DF2": -3.86, "r²SCAN+rVV10": -3.88, "optB88-vdW": -3.95, "RPBE": -2.67, "range": "1.28 eV, 36% of their mean size (0.09 eV without RPBE)", "signs": "agree"}, "in_rev-vdW-DF2": {"bonded": "Si to 1 Mo; Br to 1 Mo", "bonds_to_the_slab_Å": {"Si2–Mo(s)": [2.49], "Br4–Mo(s)": [2.76]}, "own_bonds_Å": {"Cl1–Si2": 2.1, "Si2–Cl3": 2.1, "Si2–Br4": 2.46}, "bader_charge_e": -0.43, "bader_charges_e": {"Cl1": -0.73, "Si2": 1.57, "Cl3": -0.74, "Br4": -0.54}, "work_function_eV": {"clean": 4.7, "with_it": 5.21}, "d_band_centre_of_the_bonded_atoms_when_clean_eV": -0.28, "largest_move_of_a_slab_atom_Å": 0.13, "wavenumbers_cm-1": "26 46 49 91 111 122 138 142 217 278 478 483", "poses_and_their_eV_above_it_on_the_structures_mesh": [["Si to 1 Mo; Br to 1 Mo", 0.0], ["Si to 1 Mo and 1 Si; Cl to 1 Mo; Br to 1 Mo", 0.06], ["Si to 1 Mo; Cl to 1 Mo", 0.1], ["Cl to 1 Mo; Si to 1 Mo", 0.1]], "structure_Å": "Cl1 0.00 0.00 3.22; Si2 1.44 0.90 1.99; Cl3 3.17 0.87 3.18; Br4 0.82 3.26 2.28; Mo(s) 1.47 0.43 -0.46; Mo(s) 0.65 3.45 -0.47"}, "run_times": ["a search for a fragment's poses with the learned potential PET-MAD (76 atoms): 484 s on 16 vCPUs (AMD EPYC).", "relaxations with a learned potential, and not DFT (76 atoms): 17 s on one shared H100.", "rev-vdW-DF2 relaxation of a slab, 6 runs (72 to 76 atoms): 31 to 208 s each on 16 vCPUs (AMD EPYC).", "rev-vdW-DF2 single point on a slab, with a search for lower electronic states, 4 runs (72 to 76 atoms): 19 to 454 s each on 16 vCPUs (AMD EPYC, Intel Xeon).", "r²SCAN+rVV10 single point on a slab, with a search for lower electronic states, 2 runs (72 to 76 atoms): 95 to 154 s each on 16 vCPUs (AMD EPYC).", "optB88-vdW single point on a slab, with a search for lower electronic states, 2 runs (72 to 76 atoms): 30 to 58 s each on 16 vCPUs (AMD EPYC).", "RPBE single point on a slab, with a search for lower electronic states, 2 runs (72 to 76 atoms): 39 to 52 s each on 16 vCPUs (AMD EPYC).", "rev-vdW-DF2 force constants of an adsorbate by finite differences in the DFT code (76 atoms): 433 s on 16 vCPUs (AMD EPYC)."]}